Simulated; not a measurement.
{"material": "amorphous SiO₂/largely crystalline HfO₂ with an oxide layer of 75% Ba and 25% Eu", "family": "dipole layers between amorphous silica and largely crystalline hafnia", "design": {"dopant": "Eu", "codopant": "Ba", "share": 75}, "added_cations_1e14_per_cm2": {"Ba": 5.44, "Eu": 1.81}, "method": "Learned potentials made this structure. NEP89 quenched the two films, and PET-MAD relaxed them, and then, with every mass set to 25 u, melted the middle of the stack at 5000 K, held it at 3200 K for 4.5 ps, cooled it to 1400 K in 9 ps and then to 100 K, and relaxed it. r²SCAN in VASP at 420 eV (PAW, Γ point, dipole correction) then relaxed it for up to 12 steps, towards 0.12 eV/Å. Atoms tagged 0 stayed where the potentials put them, and those tagged 2 moved as one body. A threshold shift is the vacuum step of a blank, which is the same stack with a layer of HfO₂, less this stack's. The learned potential is poor for open 4f shells, so it melted Y in place of Eu, and only the DFT relaxation tells the two apart. There Eu is trivalent, with its 4f electrons held in the core, so their levels are left out of the gap. Our DFT code has no PAW file of Eu, Gd or Yb with 4f in the core, so VASP calculated these cells. The undoped ones are our DFT code's.", "check_against_measurements": "This method missed its check: for six elements, differences between mean shifts were 0.32 V off, where 0.25 was allowed and predicting no change gives 0.44. That supports a large change's direction, and not its size. The other quantities are unchecked. No measured shift was compared for Ba. No measured shift was compared for Eu.", "limits": "There is no silicon channel, gate metal or fixed charge, and the layer was put at the interface by hand. The potentials have no explicit long-range electrostatics. PET-MAD's energies favour large dipoles more than r²SCAN's do, so it probably exaggerates differences between layers. The slab's free faces can set its gap. The melt's height is fixed by an assumed volume for each oxide, which the added thickness mostly repeats.", "note": "This is one small glass. Its step scatters from glass to glass by 0.6 to 1.2 V, depending on the layer, so only the mean of many is a prediction. A state's shares are of its weight inside VASP's PAW spheres, and another division would give other shares.", "zero_of_the_shifts": "The blank only adds HfO₂ to HfO₂, which should shift nothing, yet its vacuum step lies 0.26 ± 0.05 V from that of the stack with no layer, for an unknown cause. So the zero of these shifts is unsure by about that much, and those from the blank were mostly more negative than the measured ones.", "threshold_shift_of_all_cells_V": {"mean": -1.198, "standard_error": 0.086, "cells": 127, "mean_from_the_stack_with_no_layer": -0.934}, "r2SCAN": {"vacuum_step_hafnia_less_silica_eV": -0.348, "slab_gap_eV": 4.208, "highest_filled_state_shares": {"O": 0.95, "Si": 0.0, "Hf": 0.05, "Eu": 0.0, "Ba": 0.0}, "lowest_empty_state_shares": {"O": 0.39, "Si": 0.12, "Hf": 0.11, "Eu": 0.26, "Ba": 0.12}, "threshold_shift_V": -1.269, "largest_force_left_eV_per_angstrom": 0.071, "dopants": {"Ba": {"effective_coordination_number": 5.22, "oxygen_bond_angstrom": 2.679, "share_of_its_oxygens_on_Si": 0.5, "share_of_its_oxygens_on_Hf": 0.54}, "Eu": {"effective_coordination_number": 4.84, "oxygen_bond_angstrom": 2.251, "share_of_its_oxygens_on_Si": 0.2, "share_of_its_oxygens_on_Hf": 0.8}}, "Si_O_Si_bridges": 43, "oxygens_on_one_Si": 10, "O_O_bonds": 0}, "structure_from_the_learned_potentials": {"cell_angstrom": [10.5, 10.5, 29.0], "elements": "O O O O Si O Si O O O O O Si O O Si Si Si O Si Si O O O Si O Si O O Si O O O Si O O O O O Si Si O O Si O O O O O Si Si O O O O O O Si Si O Si O O O Si Si O O Si O O Si O O Hf Hf O O O O O O O O O Hf Hf O Hf O Hf Hf Hf Hf O O Hf O Hf O O O O O O O O Hf Hf O Hf Hf Hf O O O Hf O O O O O O Hf O Hf O O O O O O Hf Hf O O O Hf O O O O Hf Hf O O O O Eu O Ba Ba Ba Ba O Ba Ba O O O Eu", "tags": "10110000110111101011100100001110110111110001000101110100000011100101001011211212112221121211122221221211121222221122222121121111121221211112221211111111111111111", "positions_angstrom": [[3.378, 7.865, 10.289], [8.443, 6.073, 7.645], [6.978, 5.944, 11.957], [1.277, 9.73, 14.337], [9.724, 2.888, 8.126], [2.887, 0.908, 7.831], [4.263, 3.494, 6.799], [10.034, 6.24, 5.635], [0.857, 8.96, 9.954], [3.148, 1.886, 10.455], [4.219, 4.968, 6.132], [9.043, 6.276, 10.365], [3.683, 1.75, 8.936], [4.971, 5.694, 10.308], [9.502, 5.491, 12.904], [7.697, 0.242, 5.656], [3.467, 0.911, 11.727], [8.454, 5.959, 6.012], [6.828, 1.826, 10.341], [9.448, 4.346, 14.183], [5.537, 5.164, 11.798], [3.634, 6.554, 7.994], [2.22, 6.694, 5.829], [1.624, 7.896, 12.336], [1.938, 1.7, 6.744], [7.77, 4.581, 5.422], [6.352, 8.117, 5.916], [4.83, 7.526, 5.771], [7.632, 4.218, 9.538], [5.932, 0.559, 10.135], [7.056, 1.471, 13.507], [3.028, 2.708, 6.043], [8.921, 8.854, 8.838], [8.766, 5.342, 9.07], [8.655, 2.882, 6.939], [9.201, 2.03, 9.406], [4.533, 5.797, 12.87], [7.837, 3.926, 14.156], [5.027, 0.333, 11.478], [8.063, 2.817, 10.268], [7.491, 9.409, 8.299], [9.236, 10.458, 5.212], [0.541, 7.594, 7.73], [2.096, 8.641, 10.961], [6.641, 9.567, 5.184], [3.904, 3.24, 8.391], [10.012, 4.357, 8.761], [6.748, 9.718, 9.749], [6.643, 8.289, 7.498], [3.536, 6.282, 9.616], [7.265, 2.946, 12.957], [1.467, 7.089, 14.831], [7.672, 0.173, 7.29], [8.419, 7.978, 12.398], [0.144, 10.117, 7.497], [0.609, 8.67, 5.329], [5.844, 3.1, 6.628], [0.024, 8.908, 8.578], [0.727, 7.261, 6.13], [7.322, 1.73, 5.104], [8.541, 6.456, 11.948], [2.592, 10.079, 11.493], [2.308, 5.458, 10.107], [1.306, 0.767, 5.572], [0.179, 10.134, 5.867], [2.075, 8.346, 13.946], [0.671, 2.4, 7.545], [10.429, 3.071, 13.898], [3.73, 6.478, 6.396], [7.495, 7.1, 5.37], [5.014, 0.851, 8.881], [7.357, 3.101, 6.01], [4.945, 9.01, 20.208], [2.096, 2.068, 19.728], [7.341, 7.205, 23.468], [0.959, 3.747, 19.681], [5.172, 6.937, 18.266], [8.489, 1.956, 23.896], [7.316, 9.048, 19.409], [8.815, 3.707, 22.083], [10.066, 3.614, 18.188], [0.071, 8.912, 20.11], [3.238, 5.452, 23.893], [0.841, 3.703, 21.89], [0.802, 8.955, 23.848], [0.861, 0.306, 19.696], [8.798, 1.999, 18.576], [8.49, 8.954, 23.896], [6.202, 3.726, 19.727], [6.089, 3.708, 21.883], [1.404, 5.419, 16.24], [3.544, 2.025, 18.338], [0.9, 7.048, 19.794], [7.341, 3.706, 23.469], [3.244, 8.959, 23.892], [6.048, 8.957, 23.837], [4.68, 8.958, 22.363], [9.902, 5.063, 15.561], [9.932, 8.956, 22.374], [3.243, 1.956, 23.892], [3.111, 6.336, 16.818], [3.56, 3.706, 22.075], [7.421, 1.973, 20.053], [4.707, 3.753, 18.287], [2.134, 5.347, 20.158], [3.565, 7.206, 22.083], [2.616, 7.536, 19.054], [4.68, 1.958, 22.362], [7.344, 0.204, 23.469], [0.799, 1.957, 23.851], [9.932, 1.957, 22.375], [2.094, 3.704, 23.473], [6.228, 0.319, 19.731], [10.156, 0.537, 18.127], [8.813, 7.209, 22.078], [6.044, 5.456, 23.84], [2.094, 7.206, 23.474], [6.091, 7.204, 21.881], [0.843, 7.208, 21.889], [4.951, 5.431, 20.285], [3.564, 0.208, 22.076], [2.128, 4.139, 17.92], [3.688, 8.456, 14.032], [2.098, 0.205, 23.474], [5.806, 8.969, 16.469], [6.431, 7.2, 19.753], [7.445, 0.597, 17.816], [10.101, 2.004, 20.252], [4.885, 2.008, 20.224], [0.796, 5.46, 23.841], [0.221, 6.446, 17.896], [8.486, 5.458, 23.892], [4.677, 5.455, 22.365], [3.559, 5.572, 18.698], [6.048, 1.958, 23.836], [4.896, 0.503, 18.204], [10.042, 5.418, 20.176], [8.861, 5.348, 18.386], [7.9, 7.072, 17.854], [8.816, 0.206, 22.083], [0.842, 0.205, 21.894], [6.091, 0.205, 21.883], [7.584, 9.063, 17.276], [9.928, 5.459, 22.368], [8.774, 9.35, 15.766], [7.57, 3.696, 18.101], [8.47, 3.02, 11.808], [2.244, 4.2, 14.963], [4.038, 8.927, 18.205], [7.469, 5.462, 19.901], [0.584, 8.947, 16.746], [5.087, 6.529, 15.41], [5.484, 8.257, 12.13], [5.567, 0.945, 15.572], [3.226, 1.629, 13.114], [9.254, 10.114, 13.409], [1.77, 5.099, 12.448], [5.928, 3.62, 12.209], [2.312, 10.289, 18.462], [3.169, 1.706, 16.399], [1.871, 2.133, 14.746]]}, "structure_after_r2SCAN": {"cell_angstrom": [10.5, 10.5, 29.0], "elements": "O O O O Si O Si O O O O O Si O O Si Si Si O Si Si O O O Si O Si O O Si O O O Si O O O O O Si Si O O Si O O O O O Si Si O O O O O O Si Si O Si O O O Si Si O O Si O O Si O O Hf Hf O O O O O O O O O Hf Hf O Hf O Hf Hf Hf Hf O O Hf O Hf O O O O O O O O Hf Hf O Hf Hf Hf O O O Hf O O O O O O Hf O Hf O O O O O O Hf Hf O O O Hf O O O O Hf Hf O O O O Eu O Ba Ba Ba Ba O Ba Ba O O O Eu", "tags": "10110000110111101011100100001110110111110001000101110100000011100101001011211212112221121211122221221211121222221122222121121111121221211112221211111111111111111", "positions_angstrom": [[3.336, 7.87, 10.282], [8.443, 6.073, 7.645], [6.844, 5.951, 11.861], [1.142, 9.841, 14.216], [9.724, 2.888, 8.126], [2.887, 0.908, 7.831], [4.263, 3.494, 6.799], [10.034, 6.24, 5.635], [0.854, 9.026, 9.93], [3.135, 1.892, 10.444], [4.219, 4.968, 6.132], [8.973, 6.272, 10.35], [3.682, 1.749, 8.936], [4.839, 5.638, 10.254], [9.316, 5.536, 12.89], [7.697, 0.242, 5.656], [3.464, 0.93, 11.724], [8.454, 5.959, 6.012], [6.812, 1.815, 10.292], [9.199, 4.399, 14.162], [5.401, 5.175, 11.746], [3.634, 6.554, 7.994], [2.22, 6.694, 5.829], [1.497, 7.952, 12.274], [1.938, 1.7, 6.744], [7.77, 4.581, 5.422], [6.352, 8.117, 5.916], [4.83, 7.526, 5.771], [7.592, 4.206, 9.426], [5.918, 0.541, 10.127], [6.985, 1.484, 13.346], [3.028, 2.708, 6.043], [8.921, 8.85, 8.832], [8.75, 5.335, 9.056], [8.655, 2.882, 6.939], [9.194, 2.04, 9.408], [4.42, 5.825, 12.827], [7.581, 3.986, 14.088], [5.016, 0.339, 11.47], [8.014, 2.837, 10.21], [7.491, 9.409, 8.299], [9.236, 10.458, 5.212], [0.541, 7.594, 7.73], [2.074, 8.676, 10.94], [6.641, 9.567, 5.184], [3.904, 3.24, 8.391], [10.012, 4.357, 8.761], [6.75, 9.714, 9.743], [6.643, 8.289, 7.498], [3.446, 6.292, 9.599], [7.133, 2.985, 12.852], [1.171, 7.201, 14.732], [7.672, 0.173, 7.29], [8.248, 8.015, 12.32], [0.144, 10.117, 7.497], [0.609, 8.67, 5.329], [5.844, 3.1, 6.628], [0.024, 8.908, 8.578], [0.727, 7.261, 6.13], [7.322, 1.73, 5.104], [8.392, 6.486, 11.901], [2.601, 10.093, 11.478], [2.161, 5.522, 10.034], [1.306, 0.767, 5.572], [0.179, 10.134, 5.867], [1.897, 8.412, 13.883], [0.671, 2.4, 7.545], [10.116, 3.084, 13.893], [3.73, 6.478, 6.396], [7.495, 7.1, 5.37], [4.994, 0.826, 8.875], [7.357, 3.101, 6.01], [4.713, 9.219, 19.904], [1.832, 2.304, 19.536], [7.073, 7.434, 23.164], [0.694, 3.971, 19.444], [4.934, 7.128, 17.997], [8.221, 2.185, 23.592], [7.077, 9.217, 19.098], [8.547, 3.936, 21.779], [9.827, 3.83, 17.949], [-0.154, 9.144, 19.77], [2.971, 5.681, 23.589], [0.573, 3.932, 21.586], [0.534, 9.184, 23.544], [0.617, 0.562, 19.423], [8.561, 2.222, 18.285], [8.222, 9.183, 23.592], [5.975, 3.947, 19.436], [5.822, 3.937, 21.579], [1.176, 5.537, 16.077], [3.306, 2.214, 18.185], [0.66, 7.257, 19.523], [7.073, 3.934, 23.165], [2.977, 9.188, 23.588], [5.78, 9.186, 23.533], [4.413, 9.187, 22.058], [9.586, 5.164, 15.53], [9.664, 9.185, 22.07], [2.976, 2.185, 23.588], [2.935, 6.384, 16.543], [3.292, 3.934, 21.771], [7.16, 2.198, 19.74], [4.478, 3.968, 18.033], [1.875, 5.587, 19.903], [3.297, 7.435, 21.779], [2.337, 7.737, 18.69], [4.412, 2.186, 22.058], [7.076, 0.433, 23.165], [0.532, 2.186, 23.546], [9.664, 2.186, 22.071], [1.826, 3.933, 23.169], [6.016, 0.51, 19.453], [9.982, 0.834, 17.808], [8.545, 7.438, 21.774], [5.776, 5.685, 23.536], [1.826, 7.434, 23.169], [5.823, 7.433, 21.577], [0.575, 7.437, 21.585], [4.708, 5.657, 20.003], [3.296, 0.437, 21.772], [1.896, 4.304, 17.732], [3.501, 8.448, 14.016], [1.831, 0.434, 23.17], [5.625, 9.179, 16.138], [6.166, 7.408, 19.493], [7.259, 0.768, 17.55], [9.825, 2.214, 19.968], [4.634, 2.223, 19.942], [0.528, 5.689, 23.537], [-0.004, 6.623, 17.64], [8.218, 5.687, 23.588], [4.41, 5.684, 22.06], [3.307, 5.77, 18.464], [5.78, 2.187, 23.532], [4.711, 0.734, 17.952], [9.784, 5.657, 19.889], [8.629, 5.551, 18.048], [7.667, 7.248, 17.449], [8.549, 0.434, 21.779], [0.575, 0.434, 21.589], [5.824, 0.434, 21.579], [7.365, 9.242, 16.978], [9.66, 5.688, 22.064], [8.604, 9.54, 15.52], [7.319, 3.9, 17.779], [8.366, 3.132, 11.743], [1.903, 4.277, 14.784], [3.803, 9.146, 17.817], [7.215, 5.684, 19.553], [0.322, 9.101, 16.599], [5.088, 6.48, 15.41], [5.384, 8.285, 12.255], [5.438, 1.292, 15.448], [3.214, 1.647, 13.104], [9.107, 10.232, 13.205], [1.56, 5.207, 12.379], [5.78, 3.617, 12.112], [2.115, 10.594, 18.241], [3.023, 1.919, 16.235], [1.635, 2.118, 14.628]]}, "run_times": ["melt and quench of 2 cells with the learned potential PET-MAD, 64 runs (161 atoms): 1,944 to 5,264 s each on 4 vCPUs (AMD EPYC, Intel Xeon).", "r²SCAN relaxation in VASP, 128 runs (161 atoms): 1,142 to 6,429 s each on 16 vCPUs (AMD EPYC, Intel Xeon).", "HSE06 single point in VASP, 4 runs (161 atoms): 1,401 to 2,580 s each on 16 vCPUs (AMD EPYC)."]}